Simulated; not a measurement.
{"formula": "Sr3Pd8Zn", "space_group": "R3m", "property": "orbital make-up of the electronic states", "method": {"name": "r²SCAN, with Löwdin's projections of the states", "program": "our DFT code", "known_error": "In our tests on 61 crystals, our DFT code and VASP agreed within 0.05 eV on a centre and 1 point on a share nine times in ten, but another choice of orbitals often changes a share by 10 to 60% of itself, and typically moves a centre by 0.1 eV, or by 0.3 for an early metal's d and 0.7 for a metal's p."}, "notes": ["Our DFT code projects the states on free atoms' orbitals, made orthogonal by Löwdin's method, and our own script averages over energy, so counts and shares are approximate.", "A shell's centre is the mean energy of the middle 80% of its filled states, over all its element's atoms, and its marks are the means around their 10% and 90% points. Its count includes its share of the bonds, so a formally empty shell has one too.", "In our tests against measurement (in arXiv:1505.05245 and arXiv:2007.11150), r²SCAN put the d states of Zn and Cd 1.6 to 3.2 eV too high.", "Energies are from the Fermi level, and states are counted down to −12 eV, or −17 for Zn 3d. A shell may have gaps between its marks, so its centre is a mean and needn't be a level. Weight in a distant band can pull a mark far out, and the centre too.", "Densities of states are of both spins, and are converged to about 5%, except beside narrow peaks and in dips. Those at the Fermi level are averaged over about 0.1 eV, so beside a steep edge they take in its tail.", "The rest of the states lies in shells that aren't named, such as most elements' outer s, or in no orbital, as between the atoms. Most metals' empty p shells aren't projected on, so their neighbours' counts and shares take in part of that weight.", "The empty d shell of Sr is projected on for the shares, and not for the counts.", "The d shell of Sr is wide enough to take in part of the neighbours' states, so its weight at the Fermi level can be too high."], "values": {"filled_shells": {"Pd 4d": {"electrons_per_atom": 9.5, "centre_eV": -2.48, "lower_mark_eV": -4.0, "upper_mark_eV": -1.0}, "Zn 3d": {"electrons_per_atom": 10.0, "centre_eV": -7.05, "lower_mark_eV": -7.1, "upper_mark_eV": -7.0}}, "states_at_the_fermi_level_per_eV_per_atom": 0.66, "mean_states_per_eV_per_atom_in_ranges_from_the_fermi_level": {"−1.5 to 0 eV": 1.13, "−0.3 to 0 eV": 0.67, "0 to 0.3 eV": 0.42, "0 to 1.5 eV": 0.32}, "shares_at_the_fermi_level_percent": {"Pd 4d": 64, "Sr 4d": 14, "the rest": 22}, "states_at_the_fermi_level_per_eV_per_atom_of_its_element": {"Sr 4d": 0.37, "Pd 4d": 0.63, "Zn 3d": 0.004}}, "structure": {"cell": {"a": 5.494, "c": 26.686}, "sites": [["Sr", "3a", 0, 0, 0], ["Sr", "3a", 0, 0, 0.1296], ["Sr", "3a", 0, 0, 0.5167], ["Pd", "3a", 0, 0, 0.3164], ["Pd", "3a", 0, 0, 0.8175], ["Pd", "9b", 0.1665, 0.8335, 0.9021], ["Pd", "9b", 0.168, 0.832, 0.3989], ["Zn", "3a", 0, 0, 0.6477]], "relaxed_in": "r²SCAN", "starting_structure": "a calculated one from the Alexandria database"}, "ground_state": {"method": "r²SCAN", "program": "our DFT code", "energy_above_hull_meV_per_atom": 90, "magnetic_order": "none"}, "notes_on_the_results": {"notes": ["Within 1.5 eV of the Fermi level the density of states, per eV and atom and averaged over about 0.1 eV, is highest (3.29) at −1.45 eV. It stays above half of that from −1.98 to −1.27 eV, which reaches beyond those 1.5 eV. Within 1.5 eV of the Fermi level it is lowest (0.17) at +0.40 eV."]}, "run_times": {"this_property": ["Our DFT code, r²SCAN single point with density of states, 2 runs (12 atoms, 8×8×8 k-mesh, 14×14×14 k-mesh for the density of states): 1.8 to 2.7 min each on 16 vCPUs (Intel Xeon).", "Of these, the runs added for the analysis of the shells (methods run: r²SCAN) used 43 vCPU-minutes.", "Of these, the runs added for the analysis of the Fermi level (methods run: r²SCAN) used 28 vCPU-minutes.", "A calculation may also rest on runs that weren't added for it."]}}